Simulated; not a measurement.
{"formula": "As4Te3", "space_group": "R-3m", "property": "electric field gradients and quadrupole couplings", "method": {"name": "r²SCAN+rVV10", "program": "dft", "known_error": "In our tests on 74 crystals, 83 quadrupole couplings of various elements lay typically 10% from the measured ones, and within 25% four times in five, though small ones can be far off."}, "notes": ["The gradients are for atoms at rest. Vzz is the tensor's principal value of largest size. A coupling is the size of eQVzz/h, for the isotope's tabulated quadrupole moment Q (Stone, IAEA, INDC(NDS)-0833, 2021). A site's number counts its element's sites in the structure's order.", "Spin–orbit coupling is left out, which can move the gradients at and beside Te. In our tests it moved some heavy elements' by next to nothing, and Bi's in Bi₂Se₃ by over half."], "caution": "Some of these results are doubtful; see the notes after them.", "values": {"sites": {"As1": {"Vzz_1e21_V_per_m2": -5.95, "asymmetry": 0.0, "Vzz_axis": "along c", "isotope": "75As", "quadrupole_coupling_size_MHz": 44.7, "highest_NQR_line_MHz": 22.4}, "As2": {"Vzz_1e21_V_per_m2": 3.12, "asymmetry": 0.0, "Vzz_axis": "along c", "isotope": "75As", "quadrupole_coupling_size_MHz": 23.5, "highest_NQR_line_MHz": 11.7}, "Te1": {"Vzz_1e21_V_per_m2": 12.2, "asymmetry": 0.0}, "Te2": {"Vzz_1e21_V_per_m2": -0.23, "asymmetry": 0.0}}}, "structure": {"cell": {"a": 3.988, "c": 39.202}, "sites": [["As", "6c", 0, 0, 0.151], ["As", "6c", 0, 0, 0.2855], ["Te", "3a", 0, 0, 0], ["Te", "6c", 0, 0, 0.4223]], "relaxed_in": "r²SCAN+rVV10", "starting_structure": "a calculated one from the Alexandria database"}, "ground_state": {"method": "r²SCAN+rVV10", "program": "dft", "energy_above_hull_meV_per_atom": 51, "magnetic_order": "none"}, "notes_on_the_results": {"notes": ["By Löwdin's projections, As1's p orbital along the axis of Vzz holds 1.15 electrons, and the two across it 1.02 each on average; As2's p orbital along the axis of Vzz holds 1.00 electrons, and the two across it 1.03 each on average. These counts move charge from anions to cations, so they compare only between sites with like neighbours, and to about 0.03 electron. In our tests an imbalance of under 0.2 electron followed the gradient poorly.", "At Te1 and Te2, a coarser mesh of k-points may change the gradient by up to a quarter, or by 0.04 × 10²¹ V/m² where it is small.", "The remaining notes are on the crystal's structure and ground state.", "Another structure of this formula, one built by analogy with a form of Sb₄Te₃, in space group R-3m too but with its atoms arranged differently, lies 8 meV per atom below the crystal."]}, "run_times": {"this_property": ["r²SCAN+rVV10 single point with electric field gradients, 2 runs (7 atoms): 8 s (1,024 k-points) and 12 s (2,646 k-points) on 16 vCPUs (AMD EPYC).", "r²SCAN+rVV10 single point (7 atoms, 675 k-points): 41 s on 4 vCPUs (Intel Xeon).", "Together these used 8.1 vCPU-minutes."]}}